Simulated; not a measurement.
{"formula": "Cs5O2", "space_group": "C2/c", "property": "band gap", "method": {"name": "HSE06, without phonons or spin–orbit coupling", "program": "dft", "known_error": "In our tests HSE06 closed several narrow gaps, of up to 0.3 eV, and an optical one of 0.75 eV. A zero can also be false where the real crystal has a lower symmetry."}, "notes": ["The calculation keeps the crystal's symmetry, so it could miss a gap that needs orbitals or charges to order, or atoms to pair."], "caution": "The crystal's structure or ground state is in some doubt; see the notes after the results.", "values": {"band_gap_eV": 0.0}, "structure": {"cell": {"a": 24.352, "b": 7.741, "c": 7.382, "beta": 111.47}, "sites": [["Cs", "4e", 0, 0.0449, 0.25], ["Cs", "8f", 0.0651, 0.3751, 0.6646], ["Cs", "8f", 0.1632, 0.2058, 0.2245], ["O", "8f", 0.0535, 0.2658, 0.0321]], "relaxed_in": "r²SCAN+rVV10", "starting_structure": "a calculated one from the Alexandria database"}, "ground_state": {"method": "r²SCAN+rVV10", "program": "dft", "energy_above_hull_meV_per_atom": 45, "band_gap_eV": 0.0, "magnetic_order": "none"}, "notes_on_the_results": {"notes": ["The valence and conduction bands overlap, by at least 0.62 eV.", "The remaining notes are on the crystal's structure and ground state.", "The crystal's relaxation moved far from the starting structure."]}, "run_times": {"this_property": ["HSE06 single point with band energies (14 atoms, 20 k-points, bands at 6 k-points): 23 s on 32 vCPUs (AMD EPYC)."]}}